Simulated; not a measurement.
{"film": "amorphous In–Ga–Zn oxide (In:Ga:Zn = 2:1:3)", "defect": "one F in place of an O", "series": "F atoms in place of O in amorphous In–Ga–Zn oxide (In:Ga:Zn = 2:1:3), from site to site", "method": "Plane-wave PAW DFT in our DFT code, at the one k-point (¼, ¼, ¼) and at the film's own fixed lattice. r²SCAN found the structures, with the middle of a smooth cutoff at 330 eV in the searches and then at 540 eV. HSE06, DD-PBE0 and HISS are single points at those structures, at 510 eV. DD-PBE0 has 1/ε∞ = 0.26 of exact exchange, by the film's calculated ε∞, and HISS is a double range-separated hybrid. An even number of electrons was relaxed without spin, and then tested for a lower magnetic state in r²SCAN, but not in the hybrids. \"HSE06, relaxed\" is no single point, but has each structure converged again in HSE06. At each charge DFT relaxed starting structures about the site. Where a first round of those gave a form of the wanted sort, with an even number of electrons, a learned potential proposed more. The lowest form of that sort was taken, which needn't be the lowest in the cell. Where hops were searched, it then settled, step by step, into any lower minimum that it reaches with its charge kept, either over less than 0.2 eV or, if that minimum is no hop away, by a way no higher than its lowest hop. The film wasn't annealed about it. At +1 it's the ion F⁻ at the chosen O's site, or within 2.5 Å of it. At −1, r²SCAN searched for a form that traps two further electrons on metals, of which one lies within 4.2 Å of that site or of the ion. Where there is none, or the level (+1/−1) lies over the conduction edge, it's a shallow donor as far as this search shows, and any such trap is at most metastable. Its starts had the ion at or beside its site, so that form and level are for an ion that has had no time to diffuse away. Parting into a neutral vacancy and a distant ion is often lower, and is estimated apart, where both were calculated. That adds the vacancy's formation energy to that of the added ion that is its cell's lowest in r²SCAN, with no interaction or barrier. Charge 0 wasn't searched, since all three traps of one electron that we tested gave it to the band in a larger cell. A formation energy has the Fermi level at the same method's conduction edge, counts F from ½F₂ and O from ½O₂ at rest, and has Kumagai and Oba's correction for a charge's images. A level (q/q′) is the Fermi level at which those charges' lowest forms tie. Unless they say otherwise, levels are counted from the same method's conduction edge in the perfect cell, with its atoms at rest, so a positive one is in the band. The valence edge is that cell's highest filled level, and a level under it means that the holes would rather be in the band. Two charges' forms may lie at different places, and what is calculated from both then includes the energy of that move. The edges are from a 2×2×2 mesh through Γ. Electrons that spread over more than a quarter of the atoms are the band's, and give no value. Atoms' charges and spins, lengths and harmonic wavenumbers are r²SCAN's, the last with all but the defect's own atoms held. A free energy adds the ideal gases, those atoms' modes and an O₂'s spin states, less the chosen O's three modes for each O of the film that those atoms include or replace, and no other change in the film's vibrations or edges. To see whether the glass itself had relaxed, each of r²SCAN's forms was undone and relaxed, which can miss a gain. A form one hop away wasn't, and may include one. It's the end of a hop that was recorded, and others may end lower. In, Ga and Zn count as bonded to O, F or N within 2.65, 2.35 and 2.5 Å, and to Cl within 0.35 more. Two anions are bonded within 2.1 Å, or 2.3 with Cl. A metal's count of O leaves out an added O₂. Its bond to O is broken or made if it passes that length by 0.15 Å on both sides. Coordinates are in Å from the middle of the defect's anions, or from the O that has most of a lone hole, as are a form's distances to the chosen site and to other forms. The film's change leaves out any atom that is added or taken out, with its bonds.", "film's_making": "The film is modelled by 7 cubic, periodic and stoichiometric cells of 162 atoms, with no surface and no hydrogen of their own. A learned potential cooled each from a melt, at 10 K/ps from 1,900 to 700 K, at no pressure. 3 more of this film's cells were dropped for beginning to crystallise. r²SCAN relaxed the cells to zero pressure, though a cube keeps a shear stress of about 1 GPa, and aged them: it put a vacancy (neutral, and +2) or a proton at each O, or a hydride beside each metal atom, relaxed, undid that and relaxed again, and kept any form that was over 0.04 eV lower with no O–O or metal–metal bond. A wider search can still find lower ones. A sputtered or ALD film isn't made so, and its structure may differ.", "known_errors": "At 30 sites of ten such defects in three compositions, r²SCAN's search was repeated with up to twice the starts and other random shakes. Of their 55 forms, 51 kept their energy within 0.05 eV. The other four differed by 0.3 to 0.5 eV (20 to 35% of r²SCAN's mean gap), two each way, so a search can miss a lower form. The two that fell were among the five traps beside F or Cl, so the level (+1/−1) may well be too high, there by 0.15 eV. In cells four times as large, relaxed again in r²SCAN at the lower cutoff and with no new search, 55 formation energies moved by 0.13 eV, and 39 levels by 0.12 (root mean squares; both about 9% of that gap). Those of charged added O, of two holes and of two trapped electrons moved by up to 0.5. At the same structures, 16 r²SCAN levels differed in VASP by 0.04 eV, and 47 formation energies by 0.08 (root mean squares; 3 and 6% of that gap). From each method's conduction edge, 27 two-electron levels of added O, and of N, F or Cl in an O's place, lay on average 0.60 eV higher in r²SCAN than in the RPA with G₀W₀'s edge, and 0.42 higher in HSE06 (20 and 14% of G₀W₀'s gap). DD-PBE0's and HISS's differed from the RPA's by 2 and 4% of it (root mean squares).", "lab_check": "No energy or level of this defect in an amorphous film was compared with a measurement, so those and their trends with composition are unchecked. In crystals, the enthalpies of making ZnF₂ and GaF₃ from their metals' oxides and F₂, with O₂ given off, were compared with measured ones, at 298 K and with r²SCAN's harmonic modes. HSE06's were 2.5% off (0.05 eV for each F; a root mean square), within our bar of 0.2 eV, r²SCAN's and DD-PBE0's 3%, and HISS's 6%. In crystalline In₂O₃ and ZnO, r²SCAN's search found no form that traps further electrons. That agrees with measured films of In₂O₃ and (Mg,Zn)O, in which F is a shallow donor, though most of their F gives no carrier. HSE06's gap of amorphous InGaZnO₄ is 21% under measured ones, and DD-PBE0's and HISS's are 8 to 9% over.", "cell": {"atoms": "In24 Ga12 Zn36 O90", "side_Å": 12.56, "film's_density_g/cm³": 6.06}, "site": "cell 6, site 121 (In2Ga), an O that was chosen at random, apart from its cell's others", "that_O_in_the_perfect_film": {"its_metals_(and_how_many_O_each_has)": "Ga at 1.89 Å (5 O), In at 2.09 Å (5 O), In at 2.19 Å (6 O)", "Bader_charge_e": -1.3, "electron's_potential_energy_over_the_mean_at_O_eV": 0.27, "atoms_within_3.5_Å_of_it_xyz": "O 0.00 0.00 0.00; Ga -0.18 0.44 1.83; In -0.32 1.67 -1.22; In 1.09 -1.57 -1.07; O -0.77 -1.43 2.29; O 2.87 -0.62 -0.03; O -1.19 0.30 -2.71; Zn -2.03 -1.98 0.93; O -2.88 -0.87 -0.35; O 1.67 2.47 -0.63; O -1.92 1.07 2.11; O 0.29 2.44 1.82; O 1.63 -0.19 -2.60; O 1.48 -0.02 2.76; Ga -2.14 -1.16 -2.03; O 1.16 -2.89 0.66; O -2.07 2.42 -0.37; Zn 2.85 1.12 -1.32; Zn 1.30 -1.97 2.41; O -0.89 -2.57 -2.00"}, "cell's_gap_eV": {"r²SCAN": 1.0, "HSE06": 2.11, "DD-PBE0": 2.89, "HISS": 3.0, "HSE06, relaxed": 2.18}, "calculated_static_permittivity_in_the_correction": 14.4, "charges": [{"charge": "+1", "starting_structures": "26", "it_is": "a fluoride ion", "its_anions": [{"atom": "F", "its_metals_(and_how_many_O_each_has)": "In at 2.08 Å (5 O), In at 2.20 Å (5 O)", "Bader_charge_e": -0.79}], "from_the_chosen_site_Å": 0.45, "film's_change": {"furthest_move": "O by 1.37 Å", "move_over_0.5_Å": "6 O, 1 In, 2 Zn and 2 Ga", "bonds_broken": "4 In–O, 2 Ga–O and 4 Zn–O", "bonds_made": "3 In–O, 2 Ga–O and 4 Zn–O"}, "atoms_within_3.5_Å_xyz": "F 0.00 0.00 0.00; In 1.25 -1.40 -0.89; In -0.49 2.00 -0.76; O -1.12 1.84 1.34; O -1.10 0.55 -2.39; Ga -0.32 0.79 2.66; Ga -2.06 -0.88 -1.69; O -0.86 -1.01 2.52; O -2.82 -0.50 -0.05; O 2.85 -0.34 0.27; O 1.73 0.11 -2.31; O -0.79 -2.28 -1.73; Zn -2.11 -1.72 1.20; O 1.17 -2.61 0.93; O 1.51 2.66 -0.12; Zn 2.77 1.43 -1.02; Zn 1.31 -1.59 2.60; O 1.50 0.35 3.00", "its_own_atoms'_wavenumbers_cm⁻¹": [450, 269, 179], "formation_energy_eV": {"r²SCAN": -1.98, "HSE06": -1.9, "DD-PBE0": -1.57, "HISS": -1.65, "HSE06, relaxed": -1.88}, "of_which_the_images'_correction_in_r²SCAN_eV": 0.11, "to_add_for_a_free_energy_eV": {"against": "1 bar of F₂ and 0.2 bar of O₂"}}, {"charge": "−1", "starting_structures": "48, of which 35 shared their charge with a band, or had no bond to hold it", "it_is": "a fluoride ion, with two electrons trapped near it", "its_anions": [{"atom": "F", "its_metals_(and_how_many_O_each_has)": "In at 2.11 Å (5 O), In at 2.49 Å (4 O)", "Bader_charge_e": -0.8}], "trapped_electrons": {"of_the_highest_filled_level": "In with 4 O has 21% (and gains 0.64 e), In with 5 O has 6% (and gains 0.20 e)", "closest_of_those_metals": "In–In at 3.19 Å, against 3.61 in the perfect film"}, "from_the_chosen_site_Å": 0.39, "film's_change": {"furthest_move": "O by 2.13 Å", "move_over_0.5_Å": "5 O, 1 In, 2 Ga and 2 Zn", "bonds_broken": "6 In–O, 1 Ga–O and 3 Zn–O", "bonds_made": "3 In–O, 2 Ga–O and 4 Zn–O"}, "atoms_within_3.5_Å_xyz": "F 0.00 0.00 0.00; In 1.29 -1.30 -1.05; In -0.60 2.24 -0.93; Zn -1.88 -1.53 1.03; O -0.96 0.46 -2.50; O -0.68 -1.04 2.47; Ga -0.18 0.75 2.75; O -2.81 -0.52 -0.25; Ga -1.99 -0.92 -1.87; O 1.31 -2.54 0.73; O 1.51 2.51 -0.37; O -1.63 1.56 1.95; O 2.98 -0.35 0.05; O -0.76 -2.34 -1.90; O 1.87 0.09 -2.53; Zn 1.45 -1.61 2.45; O 1.65 0.30 2.90; Zn 2.83 1.53 -1.35", "its_own_atoms'_wavenumbers_cm⁻¹": [359, 215, 161], "trapped_electrons'_Kohn–Sham_level_from_the_conduction_edge_eV": {"r²SCAN": 0.27, "HSE06": -0.08, "DD-PBE0": -0.75, "HISS": -0.36, "HSE06, relaxed": -0.43}, "formation_energy_eV": {"r²SCAN": 1.1, "HSE06": 0.93, "DD-PBE0": 0.64, "HISS": 0.9, "HSE06, relaxed": 0.85}, "of_which_the_images'_correction_in_r²SCAN_eV": 0.09, "to_add_for_a_free_energy_eV": {"against": "1 bar of F₂ and 0.2 bar of O₂"}}], "between_the_charges'_forms_in_r²SCAN_Å": {"+1 and −1": 0.2}, "levels_from_the_conduction_edge_eV": {"(+1/−1)": {"r²SCAN": 1.54, "HSE06": 1.42, "DD-PBE0": 1.1, "HISS": 1.27, "HSE06, relaxed": 1.36}}, "stablest_of_these_charges_at_the_conduction_edge,_before_any_hop": {"r²SCAN": "+1", "HSE06": "+1", "DD-PBE0": "+1", "HISS": "+1", "HSE06, relaxed": "+1"}, "those_methods_agree_on_it": true, "notes": ["At charge +1, this is the form into which it settled while its hops were searched, 0.07 eV under the first search's lowest in r²SCAN. ", "At charge +1, the film doesn't go back once the defect is undone, but in r²SCAN stays 0.08 eV over where it began.", "At charge −1, in r²SCAN and HSE06, the highest filled level lies over the conduction edge or within 0.3 eV of it, so in a larger cell the band may take its electrons.", "In r²SCAN, HSE06, DD-PBE0, HISS and relaxed HSE06 it's a shallow donor here, unless the ion can leave its site behind, and this form at −1 is at most metastable."], "note_on_the_runs": "A run of rough relaxations has up to four, with the time of all and the steps of the longest.", "run_times": ["rough r²SCAN relaxations of a search, in our DFT code, 43 runs (162 atoms): 105 to 1,956 s each on 4 vCPUs (AMD EPYC, AMD EPYC 9755, Intel Xeon).", "relaxations with a learned potential, and not DFT (162 atoms): 7 s on one shared H100.", "r²SCAN relaxation and single point, in our DFT code, 7 runs (162 atoms): 141 to 823 s each on 8 vCPUs (AMD EPYC, AMD EPYC 9755, Intel Xeon).", "single points in HSE06, DD-PBE0, HISS, with the search for lower states, in our DFT code, 3 runs (162 atoms): 40 to 61 s each on one H100.", "HSE06 relaxation and single point, in our DFT code, 3 runs (162 atoms): 21 to 28 s each on one H100.", "r²SCAN force constants by finite differences, in our DFT code, 4 runs (162 atoms): 173 to 391 s each on 8 vCPUs (AMD EPYC, Intel Xeon, Intel Xeon 6975P-C).", "the molecule F₂ in each method, with its modes, in our DFT code (2 atoms): 148 s on 8 vCPUs (AMD EPYC).", "the molecule O₂ in each method, in our DFT code (2 atoms): 46 s on one H200.", "rough r²SCAN relaxations of a search, in our DFT code (162 atoms): 36 s on 8 vCPUs (AMD EPYC).", "single points in HSE06, DD-PBE0, HISS, with the search for lower states, in our DFT code (162 atoms): 43 s on one H200.", "HSE06 relaxation and single point, in our DFT code (162 atoms): 19 s on one H200.", "single points in r²SCAN, HSE06, DD-PBE0, HISS, with the search for lower states, in our DFT code (162 atoms): 98 s on one H200.", "single points in HSE06, with the search for lower states, in our DFT code (162 atoms): 36 s on one H200."]}